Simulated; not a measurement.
{"formula": "Ca3IrGe3", "space_group": "Cmcm", "property": "optical response and colour of a metal", "method": {"name": "r²SCAN", "program": "dft", "known_error": "In our tests on 21 metals, its reflectance near 633 nm missed the measured one by 4 percentage points in the median, but by 19 to 28 in copper, TiN and AuAl₂, and in an earlier test by 38 in VN."}, "notes": ["The spectrum is that of independent particles, without local fields or spin–orbit coupling. The free electrons' damping isn't calculated, but taken as 0.1 eV. The transitions between bands are smeared by 0.1 eV, and their lifetimes, which would smooth peaks and dips, are left out.", "A reflectance is a flat surface's at normal incidence, and the colour is that of its mirror reflection in daylight. They and ε are means over polarisations. The film is free-standing and has that mean ε, and the sunlight is AM1.5G. The sphere is far smaller than the wavelength, and a value for a range is a mean over photon energy.", "The lowest plasmon is taken as the first energy at which ε₁ rises through zero with an ε₂ under 2, or under 5 if that zero is sharp. The strongest peak of energy loss can lie far higher. Over 8 eV ε₁ often grazes zero, so the plasmon can be many eV wide, and another zero could have counted. Its energy hasn't been tested against measurement."], "structure": {"cell": {"a": 4.215, "b": 10.706, "c": 13.514}, "sites": [["Ca", "4c", 0, 0.0044, 0.25], ["Ca", "8f", 0, 0.2796, 0.6012], ["Ir", "4a", 0, 0, 0], ["Ge", "4c", 0, 0.2939, 0.25], ["Ge", "8f", 0, 0.4341, 0.0905]], "relaxed_in": "r²SCAN", "starting_structure": "a calculated one from the Alexandria database"}, "values": {"unscreened_plasma_energy_of_free_electrons_eV": 2.9, "least_unscreened_plasma_energy_over_polarisations_eV": 1.55, "polarisation_of_plasmon_and_onset": "along a", "lowest_plasmon_eV": 14.94, "interband_onset_eV": null, "reflectance_percent": {"450 nm": 44, "550 nm": 48, "633 nm": 47, "650 nm": 47}, "permittivity_at_633_nm": {"ε1": 7.8, "ε2": 19}, "interband_ε2": {"0.5 eV": 13, "0.75 eV": 13, "1 eV": 13, "1.25 eV": 13, "1.5 eV": 15, "2 eV": 19, "3 eV": 9.3, "5 eV": 7.0}, "colour_CIELAB": {"L*": 75, "a*": -3, "b*": 4, "C*": 5}, "sunlight_absorbed_by_an_opaque_piece_percent": 54, "daylight_through_a_10_nm_film_percent": 26, "width_of_hyperbolic_range_eV": 0.09, "absorption_of_a_small_sphere_in_water_um2_per_um3": {"400 to 700 nm": 16, "700 to 1350 nm": 5.4}, "mean_interband_ε2_from_800_to_2500_nm": 13}, "ground_state": {"method": "r²SCAN", "program": "dft", "energy_above_hull_meV_per_atom": 39, "magnetic_order": "none"}, "notes_on_the_results": {"notes": ["The free electrons' plasma energy is 2.90 eV (4.2 along a, 1.5 along b and 2.3 along c). The plasmon is given for light polarised along a, where the crystal conducts best. That polarisation's ε₁ first rises through zero at 1.08 eV, but with an ε₂ of 10 that is too damped to count as a plasmon. The lowest zero that is sharp, or has little loss, is the plasmon at 14.94 eV.", "Up to 8 eV, the mean ε₂ of the transitions between bands has a local peak of 19 at 2.0 eV. For light polarised along a, the ε₂ of the transitions between bands is already over 1 at 0.3 eV, the lowest energy that is looked at, so no onset is given. A clear window, in which it stays under 1 just above the plasmon, is looked for only where the plasmon lies under 5 eV.", "At 633 nm, by axis, ε is 7.8 + 17i along a, 9.8 + 14i along b and 5.6 + 26i along c. Depending on the polarisation, it reflects 45% along a, 42% along b and 55% along c, a contrast of 13 points.", "The absorption of a small sphere of it in water has no strong, clear peak between 0.5 and 5 eV, but rises to 64 μm² per μm³ by 5 eV. The sphere's plasmon needs ε₁ near −3.5 and a small ε₂.", "From 0.47 eV to 0.56 eV the crystal is hyperbolic: ε₁ is negative for one polarisation and positive for another, and in both larger in size than ε₂. The loss matters least at 0.52 eV, where ε is −54 + 24i along a, 14 + 13i along b and 7.0 + 20i along c. Its lower end is set by the positive ε₁, and just beyond it ε is 12 + 12i along b. Its upper end is set by the positive ε₁, and just beyond it ε is 14 + 14i along b."]}, "run_times": {"this_property": ["r²SCAN single point with independent-particle optics (14 atoms, 192 k-points, 217 bands, k·p interpolation between the k-points): 8.5 min on 4 vCPUs (Intel Xeon)."]}}